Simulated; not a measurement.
{"material": "amorphous Al₆₆Ta₂₁Hf₁₃ oxide", "nominal_atomic_percent": {"Al": 23.78, "Hf": 4.68, "O": 63.96, "Ta": 7.57}, "how_its_cells_were_made": "The learned potential PET-MAD-S 1.6 cooled 6 melts of about 99 atoms (starting temperature 3200 to 4200 K) at 70 to 92 K/ps, with its pressure corrected to DFT's, to 45% of their starting temperature, and then to 300 K in a few ps. VASP, in r²SCAN+rVV10 without spin, then relaxed each glass's atoms and volume at 0 K. Springs kept the hot anions from pairing. So fast a quench leaves more disorder than a real glass has, and the composition may really crystallise or unmix.", "cell": "Number 4 of 6. One cell's values scatter about the glass's.", "atoms_in_the_cell": {"Al": 24, "Hf": 4, "O": 64, "Ta": 8}, "structure": {"method": "A learned potential's quench, last relaxed in r²SCAN+rVV10 by our DFT code.", "cubic_cell_side_angstrom": 10.423, "positions_angstrom": {"Al": [[4.35, 0.92, 1.58], [4.04, 0.16, 4.39], [8.56, 10.19, 7.85], [10.36, 6.37, 4.94], [8.12, 4.51, 0.76], [5.09, 3.97, 1.25], [5.05, 5.03, 3.97], [9.52, 9.88, 2.83], [3.4, 5.16, 9.54], [1.06, 8.89, 5.27], [5.11, 5.95, 7.03], [2.64, 5.3, 2.13], [1.16, 9.84, 7.88], [2.5, 6.12, 5.11], [0.04, 3.44, 2.33], [1.89, 7.7, 10.38], [1.66, 0.86, 3.39], [2.32, 2.71, 0.67], [3.89, 8.49, 6.82], [6.54, 0.84, 10.27], [3.24, 10.22, 9.6], [6.56, 9.78, 5.31], [6.0, 3.53, 8.93], [0.91, 3.72, 6.52]], "Hf": [[8.46, 8.14, 10.33], [0.36, 5.05, 9.43], [8.88, 2.71, 8.29], [5.48, 8.59, 9.4]], "O": [[6.42, 4.27, 0.19], [3.94, 5.29, 0.89], [7.22, 9.93, 9.31], [0.39, 2.25, 0.8], [1.42, 7.34, 4.4], [8.56, 0.91, 3.42], [0.74, 10.36, 2.14], [4.83, 7.44, 7.98], [2.22, 3.88, 9.79], [7.16, 2.17, 9.4], [9.11, 9.95, 0.95], [7.21, 3.82, 7.62], [10.25, 10.05, 4.49], [0.38, 2.16, 3.66], [6.29, 1.31, 1.6], [6.89, 6.29, 6.81], [8.32, 1.26, 6.76], [7.19, 8.91, 3.85], [9.57, 8.1, 2.76], [8.89, 4.16, 9.66], [4.85, 9.26, 5.45], [4.61, 9.64, 2.71], [5.56, 6.56, 3.24], [4.76, 2.35, 8.37], [7.23, 7.39, 9.01], [7.47, 3.3, 4.57], [3.36, 1.29, 3.03], [1.91, 3.71, 2.11], [9.34, 8.68, 8.49], [10.29, 10.35, 6.85], [4.27, 9.76, 8.15], [10.32, 5.3, 3.38], [1.09, 1.97, 6.07], [4.89, 0.16, 10.42], [2.71, 3.76, 6.89], [9.63, 0.9, 9.13], [2.42, 0.86, 0.44], [5.62, 3.75, 2.89], [4.82, 4.93, 8.52], [1.07, 5.3, 5.78], [2.11, 6.34, 9.25], [10.42, 7.31, 0.06], [0.35, 3.51, 8.19], [1.78, 6.78, 1.62], [1.31, 9.39, 9.63], [4.13, 2.59, 0.84], [9.6, 6.06, 8.03], [9.41, 3.41, 6.16], [5.57, 4.74, 5.61], [3.8, 6.74, 6.02], [8.35, 6.29, 1.16], [8.51, 3.32, 2.08], [2.21, 0.82, 8.3], [6.55, 8.37, 0.94], [3.94, 1.38, 5.71], [3.3, 5.28, 3.77], [8.69, 5.96, 5.35], [10.01, 7.86, 5.96], [3.53, 8.47, 10.35], [6.12, 0.88, 4.37], [10.4, 4.79, 0.99], [7.56, 9.18, 6.65], [2.29, 10.04, 4.51], [2.08, 8.78, 6.82]], "Ta": [[3.32, 2.05, 7.26], [7.6, 4.55, 5.93], [5.91, 8.29, 2.7], [9.88, 1.31, 5.46], [8.55, 7.33, 7.18], [10.2, 6.55, 1.94], [0.32, 0.47, 0.29], [7.11, 2.08, 3.19]]}}, "density": {"method": "The volume that VASP's r²SCAN+rVV10 gave after the learned potential's quench.", "known_error": "It was 4% from the measured density (root mean square) in 45 oxide glasses and dense films.", "g_per_cm3": 5.62}, "thermal_conductivity": {"method": "Calculated by the harmonic theory of Allen and Feldman, in r²SCAN+rVV10 without spin, by our plane-wave PAW DFT code. That relaxed the cell's atoms again at its volume, to 0.003 eV/Å, and found its force constants by perturbation theory, at 500 eV and Γ. They were interpolated to 4×4×4 wavevectors, with the long-ranged forces of the Born charges. A mode's diffusivity sums its couplings to the others by the heat flux, and we gave that sum's delta function a Gaussian's standard deviation of 1.4 meV, which is four spacings of the lower half of the modes. The modes have Bose–Einstein statistics, and the structure is frozen at every temperature. Anharmonicity, the long free paths of sound waves, any electrons' heat and a film's interfaces are left out.", "known_error": "It usually reads low, and it failed its check on films. For about 55 bulk oxide glasses at room temperature, it gave a median 0.8 of the measured value, and 0.65 to 1.1 for eight in ten. About a quarter of those were measured as diffusivities, which we multiplied by our own heat capacities. For 19 oxide and nitride films the median was 0.8 too, but that range was 0.5 to 1.6, and it predicted the changes between one laboratory's films no better than assuming none. In–Zn and In–Ga–Zn oxides read 0.45 to 0.75, and no oxide of Hf or Zr could be checked. Other temperatures are nearly unchecked, and the cold values can be much lower still, as Si₃N₄'s was at 100 K.", "at_300_k_w_per_m_k": 0.995, "along_x_y_and_z_at_300_k_w_per_m_k": [1.02, 0.95, 1.02], "by_temperature_w_per_m_k": {"100 K": 0.393, "150 K": 0.606, "200 K": 0.774, "250 K": 0.901, "300 K": 0.995, "400 K": 1.12, "500 K": 1.19, "600 K": 1.23}}, "dielectric_response": {"method": "Perturbation theory in r²SCAN+rVV10 by our DFT code, on a shifted 2×2×2 mesh, with the ions' part from the harmonic modes at Γ. One soft mode can dominate that part in a cell.", "known_error": "These weren't themselves checked against measurements. In 356 oxide cells both constants were a median 2% above those of a method in VASP, whose static constant erred by about 25% against measured oxides. That one was 1.6 to 1.8 times too high for five of nine films with much La or Zr, and only 0.4 to 0.6 of the four highest measured constants, those of Nb₂O₅, SrTa₂O₆, LaLuO₃ and a bismuth borate.", "electronic_dielectric_constant": 3.49, "static_dielectric_constant": 12.7, "mean_born_charges_e": {"Al": 3.02, "Hf": 4.66, "O": -2.08, "Ta": 5.21}}, "run_times": ["r²SCAN+rVV10 relaxation, perturbation theory with a field and Allen–Feldman sums in our DFT code (100 atoms): 445 s on 16 vCPUs (AMD EPYC)."]}